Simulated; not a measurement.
{"series": "ZrO2 with 4 X on cation sites and 2 anion vacancies, in a cell of 32 formula units, with the dopants filling adjacent cation planes in turn, normal to the polar phase's a axis, stress-free", "what_changes": "the element X", "about": "These values are gathered from the members' own records, and the series may have further members that aren't given here. A pair of members is compared in the methods that have both. The methods disagree on it if two put it in opposite orders, each by more than any stated margin, and it's otherwise too close to tell if one is within that margin. Signs are counted likewise. A percentage is null where the mean size is within the margin. Agreement between methods doesn't show that they're right.", "quantities": [{"quantity": "the monoclinic (P2₁/c) phase's energy over the polar phase's, in meV per formula unit", "methods_and_checks": ["DFT, from structures that the learned potential PET-MAD proposed. Each semilocal functional has its own relaxations, and any other method is a single point on those of r²SCAN+rVV10. The nearest checks against measurements follow, for r²SCAN+rVV10. The tetragonal phase's energy over the monoclinic's at 0 K, against the heats of that change in hot HfO2 and ZrO2: 28% too high on 2 values (mark 30%); the change is 98% off. This missed our marks. Whether the dopants with which one lab found a high remanent polarisation (Y, La, Sr, Ba, Nd, Sm and Er) favour polar over monoclinic HfO2, at 6.25%, more than those with a low one (Al, Ga, In, Mg, Co and Ni): 42 of 42 pairs go the right way. This met our marks. The order within either group wasn't tested. Which way HfO2's phases move with more Y, Sr, Ba, Mg or Ce, against experiment: 5 of 6 go the right way. This met our marks. The wrong one is Mg's."], "members": [{"member": "Al", "note": "The polar phase isn't kept in r²SCAN and LDA. Its own record lists a doubt. The cell that is listed as the polar phase is strongly distorted, and lies 32% of the way to the tetragonal phase.", "PBEsol": -62.5, "HSE06": -71.0}, {"member": "Y", "note": "Its own record lists a doubt. The cell that is listed as the polar phase is strongly distorted, and lies 34% of the way to the tetragonal phase.", "r²SCAN": -28.4, "PBEsol": -29.6, "LDA": -10.8, "HSE06": -41.4}, {"member": "La", "note": "The polar phase isn't kept in LDA. Its own record lists a doubt. Of two searches for the stress-free polar phase, before any neutral vacancy was added, the less distorted cell was kept, which lay 23% of the way to another phase or variant. The other, at 27%, was 6 meV per formula unit lower in r²SCAN+rVV10.", "r²SCAN": -28.8, "PBEsol": -29.1, "HSE06": -41.1}]}, {"quantity": "the tetragonal (P4₂/nmc) phase's energy over the polar phase's, in meV per formula unit", "methods_and_checks": ["DFT, from structures that the learned potential PET-MAD proposed. Each semilocal functional has its own relaxations, and any other method is a single point on those of r²SCAN+rVV10. The nearest checks against measurements follow, for r²SCAN+rVV10. The tetragonal phase's energy over the monoclinic's at 0 K, against the heats of that change in hot HfO2 and ZrO2: 28% too high on 2 values (mark 30%); the change is 98% off. This missed our marks. Whether the dopants with which one lab found a high remanent polarisation (Y, La, Sr, Ba, Nd, Sm and Er) favour polar over monoclinic HfO2, at 6.25%, more than those with a low one (Al, Ga, In, Mg, Co and Ni): 42 of 42 pairs go the right way. This met our marks. The order within either group wasn't tested. Which way HfO2's phases move with more Y, Sr, Ba, Mg or Ce, against experiment: 5 of 6 go the right way. This met our marks. The wrong one is Mg's."], "members": [{"member": "Al", "note": "The polar phase isn't kept in r²SCAN and LDA. Its own record lists a doubt. The cell that is listed as the polar phase is strongly distorted, and lies 32% of the way to the tetragonal phase. Of the Hf and Zr that could have eight bonds in the tetragonal cell, fewer keep them in r²SCAN (52%) than in r²SCAN+rVV10 (86%). So that cell has distorted there, and part of the difference between the functionals is one of structure.", "PBEsol": -11.3, "HSE06": -7.7}, {"member": "Y", "note": "Its own record lists a doubt. The cell that is listed as the polar phase is strongly distorted, and lies 34% of the way to the tetragonal phase.", "r²SCAN": -34.7, "PBEsol": -37.5, "LDA": -51.5, "HSE06": -34.5}, {"member": "La", "note": "The polar phase isn't kept in LDA. Its own record lists a doubt. Of two searches for the stress-free polar phase, before any neutral vacancy was added, the less distorted cell was kept, which lay 23% of the way to another phase or variant. The other, at 27%, was 6 meV per formula unit lower in r²SCAN+rVV10. The cell that is listed as tetragonal is so only on average. It has distorted with the cell's own period, and only 52% of the Hf and Zr that could have eight bonds keep them. An undistorted tetragonal phase would lie higher.", "r²SCAN": -47.5, "PBEsol": -47.2, "HSE06": -49.3}]}, {"quantity": "the polar phase's gap, in eV", "methods_and_checks": ["DFT, from structures that the learned potential PET-MAD proposed. Each semilocal functional has its own relaxations, and any other method is a single point on those of r²SCAN+rVV10. The gap counts a defect's level. The nearest checks against measurements follow. The HSE06 gap, against a film of Hf0.5Zr0.5O2: 6% too high on 1 value (mark 10%). This met our marks."], "members": [{"member": "Al", "note": "The polar phase isn't kept in r²SCAN and LDA. Its own record lists a doubt. The cell that is listed as the polar phase is strongly distorted, and lies 32% of the way to the tetragonal phase.", "r²SCAN+rVV10": 4.17, "PBEsol": 3.68, "HSE06": 5.3}, {"member": "Y", "note": "Its own record lists a doubt. The cell that is listed as the polar phase is strongly distorted, and lies 34% of the way to the tetragonal phase.", "r²SCAN+rVV10": 4.24, "r²SCAN": 4.26, "PBEsol": 3.74, "LDA": 3.74, "HSE06": 5.34}, {"member": "La", "note": "The polar phase isn't kept in LDA. Its own record lists a doubt. Of two searches for the stress-free polar phase, before any neutral vacancy was added, the less distorted cell was kept, which lay 23% of the way to another phase or variant. The other, at 27%, was 6 meV per formula unit lower in r²SCAN+rVV10.", "r²SCAN+rVV10": 4.1, "r²SCAN": 4.14, "PBEsol": 3.63, "HSE06": 5.21}], "agreement": {"margin": 0.03, "all methods": {"on_each_member's_sign": {"agree": 3, "disagree": 0}, "on_each_pair's_order": {"agree": 3, "disagree": 0}}, "PBEsol against r²SCAN+rVV10": {"on_each_member's_sign": {"agree": 3, "disagree": 0}, "on_each_pair's_order": {"agree": 3, "disagree": 0}, "mean_difference": -0.487, "mean_absolute_difference_as_percent_of_the_mean_size": 11.7, "mean_absolute_difference_in_changes_between_members_as_percent_of_their_mean_size": 21.4}, "HSE06 against r²SCAN+rVV10": {"on_each_member's_sign": {"agree": 3, "disagree": 0}, "on_each_pair's_order": {"agree": 3, "disagree": 0}, "mean_difference": 1.11, "mean_absolute_difference_as_percent_of_the_mean_size": 26.7, "mean_absolute_difference_in_changes_between_members_as_percent_of_their_mean_size": 21.4}, "r²SCAN against r²SCAN+rVV10": {"on_each_member's_sign": {"agree": 2, "disagree": 0}, "on_each_pair's_order": {"agree": 1, "disagree": 0}, "mean_difference": 0.03, "mean_absolute_difference_as_percent_of_the_mean_size": 0.7}}}, {"quantity": "the barrier to uniform reversal across the cation planes, in meV per formula unit", "methods_and_checks": ["DFT, from structures that the learned potential PET-MAD proposed. Each semilocal functional has its own relaxations, and any other method is a single point on those of r²SCAN+rVV10. A barrier is its top over the starting state, so it leaves out the larger climb from any lower structure on the way. Barriers have no measured values. The nearest checks against measurements follow, for r²SCAN+rVV10. The steepest slope of a uniform reversal's energy against its polarisation, on the route where it's least, against the coercive fields along c of (111) HfO2 films with Ce, Y or Zr: 7.7 times as large on 5 values (mark 50%). This missed our marks. Films switch by nuclei and moving walls."], "members": [{"member": "Al", "note": "The polar phase isn't kept in r²SCAN and LDA. Its own record lists a doubt. The cell that is listed as the polar phase is strongly distorted, and lies 32% of the way to the tetragonal phase.", "r²SCAN+rVV10": 189.8, "PBEsol": 184.2, "HSE06": 221.5}, {"member": "Y", "note": "Its own record lists a doubt. The cell that is listed as the polar phase is strongly distorted, and lies 34% of the way to the tetragonal phase. On the route across the cation planes, in r²SCAN+rVV10, r²SCAN, PBEsol and LDA, an atom ends on another site than its own, as when it fills a vacancy. That hop is part of the route's energies and of the charge that it moves.", "r²SCAN+rVV10": 147.4, "r²SCAN": 154.7, "PBEsol": 146.5, "LDA": 150.7, "HSE06": 171.5}, {"member": "La", "note": "The polar phase isn't kept in LDA. Its own record lists a doubt. Of two searches for the stress-free polar phase, before any neutral vacancy was added, the less distorted cell was kept, which lay 23% of the way to another phase or variant. The other, at 27%, was 6 meV per formula unit lower in r²SCAN+rVV10. On the route across the cation planes, in r²SCAN+rVV10, r²SCAN and PBEsol, an atom ends on another site than its own, as when it fills a vacancy. That hop is part of the route's energies and of the charge that it moves.", "r²SCAN+rVV10": 170.3, "r²SCAN": 177.3, "PBEsol": 165.7, "HSE06": 192.1}], "agreement": {"margin": 2.0, "all methods": {"on_each_member's_sign": {"agree": 3, "disagree": 0}, "on_each_pair's_order": {"agree": 3, "disagree": 0}}, "PBEsol against r²SCAN+rVV10": {"on_each_member's_sign": {"agree": 3, "disagree": 0}, "on_each_pair's_order": {"agree": 3, "disagree": 0}, "mean_difference": -3.7, "mean_absolute_difference_as_percent_of_the_mean_size": 2.2, "mean_absolute_difference_in_changes_between_members_as_percent_of_their_mean_size": 11.1}, "HSE06 against r²SCAN+rVV10": {"on_each_member's_sign": {"agree": 3, "disagree": 0}, "on_each_pair's_order": {"agree": 3, "disagree": 0}, "mean_difference": 25.9, "mean_absolute_difference_as_percent_of_the_mean_size": 15.3, "mean_absolute_difference_in_changes_between_members_as_percent_of_their_mean_size": 23.3}, "r²SCAN against r²SCAN+rVV10": {"on_each_member's_sign": {"agree": 2, "disagree": 0}, "on_each_pair's_order": {"agree": 1, "disagree": 0}, "mean_difference": 7.15, "mean_absolute_difference_as_percent_of_the_mean_size": 4.5, "mean_absolute_difference_in_changes_between_members_as_percent_of_their_mean_size": 1.3}}}, {"quantity": "the barrier on the lowest free path found, in meV per formula unit", "methods_and_checks": ["DFT, from structures that the learned potential PET-MAD proposed. Each semilocal functional has its own relaxations, and any other method is a single point on those of r²SCAN+rVV10. A barrier is its top over the starting state, so it leaves out the larger climb from any lower structure on the way. On a free path the rows of atoms needn't reverse in step, so its barrier depends on the cell's size. The main method is r²SCAN+rVV10. The other methods have only the saddle that is highest in the main one. Barriers have no measured values. The nearest checks against measurements follow, for r²SCAN+rVV10. The steepest slope of a uniform reversal's energy against its polarisation, on the route where it's least, against the coercive fields along c of (111) HfO2 films with Ce, Y or Zr: 7.7 times as large on 5 values (mark 50%). This missed our marks. Films switch by nuclei and moving walls."], "members": [{"member": "Al", "note": "The polar phase isn't kept in r²SCAN and LDA. Not every route had a reversed state to search towards. Its own record lists a doubt. The cell that is listed as the polar phase is strongly distorted, and lies 32% of the way to the tetragonal phase.", "r²SCAN+rVV10": 41.5, "PBEsol": 38.6, "HSE06": 39.9}, {"member": "Y", "note": "The free path began as the route by the tetragonal structure. Its own record lists a doubt. The cell that is listed as the polar phase is strongly distorted, and lies 34% of the way to the tetragonal phase. On the route by the tetragonal structure, in r²SCAN+rVV10, r²SCAN, PBEsol and LDA, an atom ends on another site than its own, as when it fills a vacancy. That hop is part of the route's energies and of the charge that it moves.", "r²SCAN+rVV10": 7.0, "r²SCAN": 8.0, "PBEsol": 6.6, "LDA": 4.0, "HSE06": 7.9}, {"member": "La", "note": "The polar phase isn't kept in LDA. Not every route had a reversed state to search towards. The free path began as the route across the cation planes. Its own record lists a doubt. Of two searches for the stress-free polar phase, before any neutral vacancy was added, the less distorted cell was kept, which lay 23% of the way to another phase or variant. The other, at 27%, was 6 meV per formula unit lower in r²SCAN+rVV10. On the route across the cation planes, in r²SCAN+rVV10, r²SCAN and PBEsol, an atom ends on another site than its own, as when it fills a vacancy. That hop is part of the route's energies and of the charge that it moves.", "r²SCAN+rVV10": 68.1, "r²SCAN": 66.0, "PBEsol": 60.9, "HSE06": 66.6}], "agreement": {"margin": 2.0, "all methods": {"on_each_member's_sign": {"agree": 3, "disagree": 0}, "on_each_pair's_order": {"agree": 3, "disagree": 0}}, "PBEsol against r²SCAN+rVV10": {"on_each_member's_sign": {"agree": 3, "disagree": 0}, "on_each_pair's_order": {"agree": 3, "disagree": 0}, "mean_difference": -3.5, "mean_absolute_difference_as_percent_of_the_mean_size": 9.0, "mean_absolute_difference_in_changes_between_members_as_percent_of_their_mean_size": 11.1}, "HSE06 against r²SCAN+rVV10": {"on_each_member's_sign": {"agree": 3, "disagree": 0}, "on_each_pair's_order": {"agree": 3, "disagree": 0}, "mean_difference": -0.733, "mean_absolute_difference_as_percent_of_the_mean_size": 3.4, "mean_absolute_difference_in_changes_between_members_as_percent_of_their_mean_size": 4.1}, "r²SCAN against r²SCAN+rVV10": {"on_each_member's_sign": {"agree": 2, "disagree": 0}, "on_each_pair's_order": {"agree": 1, "disagree": 0}, "mean_difference": -0.55, "mean_absolute_difference_as_percent_of_the_mean_size": 4.1, "mean_absolute_difference_in_changes_between_members_as_percent_of_their_mean_size": 5.1}}}, {"quantity": "the polarisation that reverses across the cation planes, in μC/cm²", "methods_and_checks": ["DFT, from structures that the learned potential PET-MAD proposed. Each semilocal functional has its own relaxations, and any other method is a single point on those of r²SCAN+rVV10. The nearest checks against measurements follow, for r²SCAN+rVV10. The polarisation by the tetragonal route, against spontaneous ones inferred from Y-doped HfO2 films: 12% off on 3 values (mark 20%). This met our marks. That polarisation, against √3 times the remanent one of (111) HfO2 films with Ce, Y or Zr: 2.1 times as large on 5 values (mark 20%); the changes are 46% off; 2 of 2 go the right way. This missed our marks. A remanent value counts only the part of a film that is polar and switches."], "members": [{"member": "Al", "note": "The polar phase isn't kept in r²SCAN and LDA. Its own record lists a doubt. The cell that is listed as the polar phase is strongly distorted, and lies 32% of the way to the tetragonal phase.", "r²SCAN+rVV10": 82.5, "PBEsol": 82.9}, {"member": "Y", "note": "Its own record lists a doubt. The cell that is listed as the polar phase is strongly distorted, and lies 34% of the way to the tetragonal phase. On the route across the cation planes, in r²SCAN+rVV10, r²SCAN, PBEsol and LDA, an atom ends on another site than its own, as when it fills a vacancy. That hop is part of the route's energies and of the charge that it moves.", "r²SCAN+rVV10": 68.2, "r²SCAN": 68.6, "PBEsol": 68.1, "LDA": 70.4}, {"member": "La", "note": "The polar phase isn't kept in LDA. Its own record lists a doubt. Of two searches for the stress-free polar phase, before any neutral vacancy was added, the less distorted cell was kept, which lay 23% of the way to another phase or variant. The other, at 27%, was 6 meV per formula unit lower in r²SCAN+rVV10. On the route across the cation planes, in r²SCAN+rVV10, r²SCAN and PBEsol, an atom ends on another site than its own, as when it fills a vacancy. That hop is part of the route's energies and of the charge that it moves.", "r²SCAN+rVV10": 68.9, "r²SCAN": 70.1, "PBEsol": 69.2}], "agreement": {"margin": 0.3, "all methods": {"on_each_member's_sign": {"agree": 3, "disagree": 0}, "on_each_pair's_order": {"agree": 3, "disagree": 0}}, "PBEsol against r²SCAN+rVV10": {"on_each_member's_sign": {"agree": 3, "disagree": 0}, "on_each_pair's_order": {"agree": 3, "disagree": 0}, "mean_difference": 0.2, "mean_absolute_difference_as_percent_of_the_mean_size": 0.4, "mean_absolute_difference_in_changes_between_members_as_percent_of_their_mean_size": 3.5}, "r²SCAN against r²SCAN+rVV10": {"on_each_member's_sign": {"agree": 2, "disagree": 0}, "on_each_pair's_order": {"agree": 1, "disagree": 0}, "mean_difference": 0.8, "mean_absolute_difference_as_percent_of_the_mean_size": 1.2, "mean_absolute_difference_in_changes_between_members_as_percent_of_their_mean_size": 114.3}}}]}